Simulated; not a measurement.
{"material": "amorphous SiO₂/largely crystalline HfO₂ with an oxide layer of 50% La and 50% Sc", "family": "dipole layers between amorphous silica and largely crystalline hafnia", "design": {"dopant": "La", "codopant": "Sc", "share": 50}, "added_cations_1e14_per_cm2": {"La": 3.63, "Sc": 3.63}, "method": "Learned potentials made this structure. NEP89 quenched the two films, and PET-MAD relaxed them, and then, with every mass set to 25 u, melted the middle of the stack at 5000 K, held it at 3200 K for 4.5 ps, cooled it to 1400 K in 9 ps and then to 100 K, and relaxed it. r²SCAN at 500 eV (PAW, Γ point, dipole correction) then relaxed it for up to 12 steps, towards 0.12 eV/Å. Atoms tagged 0 stayed where the potentials put them, and those tagged 2 moved as one body. The undoped stacks' and crystalline oxides' values were calculated beforehand in the DFT code, with the same PAW files. A threshold shift is the vacuum step of a blank, which is the same stack with a layer of HfO₂, less this stack's.", "check_against_measurements": "This method missed its check: for six elements, differences between mean shifts were 0.32 V off, where 0.25 was allowed and predicting no change gives 0.44. That supports a large change's direction, and not its size. The other quantities are unchecked. Measured with Sc alone, in other stacks: −0.05 V for a whole film of its oxide, with fixed charge taken out (Adachi et al., ECS Transactions 11(4), 157, 2007).", "limits": "There is no silicon channel, gate metal or fixed charge, and the layer was put at the interface by hand. The potentials have no explicit long-range electrostatics. PET-MAD's energies favour large dipoles more than r²SCAN's do, so it probably exaggerates differences between layers. The slab's free faces can set its gap. The melt's height is fixed by an assumed volume for each oxide, which the added thickness mostly repeats.", "note": "This is one small glass. Its step scatters from glass to glass by 0.6 to 1.2 V, depending on the layer, so only the mean of many is a prediction. A state's shares are as the DFT code divides it among the atoms, and another division would give other shares.", "zero_of_the_shifts": "The blank only adds HfO₂ to HfO₂, which should shift nothing, yet its vacuum step lies 0.26 ± 0.05 V from that of the stack with no layer, for an unknown cause. So the zero of these shifts is unsure by about that much, and those from the blank were mostly more negative than the measured ones.", "threshold_shift_of_all_cells_V": {"mean": -0.437, "standard_error": 0.065, "cells": 128, "mean_from_the_stack_with_no_layer": -0.172}, "r2SCAN": {"vacuum_step_hafnia_less_silica_eV": -0.64, "slab_gap_eV": 4.275, "highest_filled_state_shares": {"O": 0.95, "Si": 0.0, "Hf": 0.04, "La": 0.0, "Sc": 0.0}, "lowest_empty_state_shares": {"O": 0.43, "Si": 0.06, "Hf": 0.01, "La": 0.44, "Sc": 0.06}, "threshold_shift_V": -0.626, "largest_force_left_eV_per_angstrom": 0.11, "dopants": {"La": {"effective_coordination_number": 4.72, "oxygen_bond_angstrom": 2.378, "share_of_its_oxygens_on_Si": 0.8, "share_of_its_oxygens_on_Hf": 0.27}, "Sc": {"effective_coordination_number": 4.77, "oxygen_bond_angstrom": 2.06, "share_of_its_oxygens_on_Si": 0.59, "share_of_its_oxygens_on_Hf": 0.65}}, "Si_O_Si_bridges": 37, "oxygens_on_one_Si": 22, "O_O_bonds": 0}, "structure_from_the_learned_potentials": {"cell_angstrom": [10.5, 10.5, 29.0], "elements": "O O Si O O O O O O Si Si O Si Si Si O O O Si O O O Si O O O Si Si O O Si O O O Si O Si O O Si O O O O O Si O Si O Si Si O O Si Si Si O O O O O Si O O O O Si Si O O O O Hf O O Hf Hf O O Hf O O O Hf O O O O O O O O O Hf O O O Hf Hf O O Hf O Hf O O Hf O Hf O Hf O O O Hf O Hf Hf O O O O O Hf Hf O Hf Hf Hf Hf O O O O O O Hf O O O O Hf O O La O Sc O Sc O La O O La O O Sc O O O O O La Sc", "tags": "01111011100000101111101111100001011011100010001001100011011011101101010121122121111122211211222211222111122221212111122222112112111111221122222211111111111111111111", "positions_angstrom": [[4.499, 5.243, 8.0], [0.016, 5.615, 10.249], [4.265, 0.533, 16.672], [6.35, 3.151, 12.225], [3.005, 8.347, 11.744], [5.368, 9.921, 7.83], [1.315, 6.481, 15.469], [9.849, 0.069, 10.122], [8.111, 5.874, 11.171], [0.792, 3.009, 8.65], [7.914, 2.068, 6.376], [8.447, 5.785, 8.509], [2.76, 0.124, 5.636], [0.438, 2.083, 5.866], [9.06, 6.298, 9.921], [2.792, 8.955, 5.222], [1.702, 8.588, 13.942], [9.253, 7.914, 9.832], [1.581, 8.106, 12.421], [8.169, 9.36, 11.725], [0.358, 8.835, 11.704], [0.823, 3.657, 5.481], [4.228, 8.59, 10.748], [6.131, 1.069, 9.814], [7.713, 1.455, 14.843], [8.984, 1.872, 11.862], [1.446, 5.525, 11.01], [3.788, 9.513, 8.023], [1.086, 4.467, 7.932], [6.609, 2.054, 5.371], [2.963, 7.455, 6.053], [4.799, 7.178, 10.061], [4.731, 3.863, 5.746], [4.983, 4.563, 10.406], [4.232, 5.705, 9.55], [4.02, 1.155, 5.217], [2.251, 2.672, 11.106], [3.673, 7.147, 15.171], [5.434, 9.18, 11.633], [8.201, 5.135, 7.052], [9.337, 1.757, 5.623], [6.716, 5.608, 6.483], [2.186, 2.767, 9.489], [8.079, 3.522, 7.08], [2.84, 0.066, 7.255], [6.01, 0.874, 8.245], [3.758, 2.585, 11.714], [5.057, 2.26, 5.903], [9.622, 5.495, 6.282], [10.149, 1.497, 10.824], [4.925, 3.824, 11.861], [3.342, 8.028, 7.53], [1.396, 0.926, 5.175], [5.08, 5.308, 6.471], [2.191, 7.821, 15.294], [8.245, 7.607, 15.285], [7.493, 1.018, 7.566], [1.584, 3.932, 16.362], [2.648, 5.784, 9.96], [1.676, 6.366, 6.07], [1.16, 1.52, 11.5], [8.862, 1.997, 15.862], [10.096, 2.722, 9.703], [4.261, 6.503, 5.672], [3.586, 9.558, 9.621], [1.404, 6.492, 12.302], [0.707, 5.04, 6.419], [9.513, 9.152, 10.869], [0.707, 1.94, 7.448], [1.607, 4.06, 11.698], [5.08, 1.998, 7.516], [10.262, 1.37, 15.389], [8.88, 4.583, 22.286], [5.338, 10.158, 20.201], [8.788, 2.144, 19.902], [3.629, 1.996, 23.391], [7.129, 1.997, 23.393], [1.887, 2.168, 20.035], [5.378, 5.946, 23.766], [1.878, 8.789, 18.542], [1.936, 10.126, 20.129], [5.372, 7.409, 20.111], [8.638, 7.331, 19.574], [10.387, 5.11, 15.884], [0.125, 8.72, 22.01], [8.881, 3.141, 23.815], [3.628, 8.719, 22.007], [10.458, 4.982, 18.13], [8.969, 3.586, 16.242], [3.633, 5.997, 21.807], [6.632, 7.292, 14.944], [1.864, 7.367, 19.998], [7.123, 8.718, 22.008], [8.873, 9.832, 22.293], [7.127, 5.999, 21.807], [8.874, 0.697, 23.765], [1.793, 4.883, 20.114], [0.006, 6.324, 19.688], [5.376, 9.835, 22.296], [7.133, 3.469, 21.999], [1.878, 3.138, 23.809], [0.171, 1.026, 19.706], [3.025, 0.982, 15.769], [5.148, 3.641, 17.963], [3.54, 4.99, 18.174], [0.129, 6.0, 21.806], [5.381, 4.585, 22.284], [5.377, 0.7, 23.772], [0.125, 7.242, 23.396], [9.0, 10.098, 20.073], [3.627, 7.243, 23.396], [5.052, 4.681, 16.14], [8.873, 8.387, 23.82], [5.282, 4.831, 20.067], [8.926, 3.542, 18.435], [3.646, 7.718, 18.164], [6.996, 6.063, 19.612], [0.127, 1.996, 23.39], [1.876, 5.943, 23.762], [3.631, 3.467, 21.997], [1.877, 0.697, 23.763], [0.125, 0.748, 21.806], [10.232, 4.519, 14.02], [7.198, 0.874, 19.734], [7.123, 7.243, 23.397], [1.932, 8.97, 16.402], [1.824, 3.678, 18.431], [1.876, 9.83, 22.291], [5.326, 8.793, 18.636], [3.614, 6.25, 19.74], [7.077, 4.414, 18.248], [8.862, 4.859, 20.125], [7.064, 9.901, 18.313], [3.685, 10.392, 18.156], [3.634, 0.748, 21.808], [1.876, 8.386, 23.818], [3.669, 1.196, 19.767], [3.441, 2.483, 18.147], [7.124, 0.749, 21.809], [0.129, 3.468, 21.995], [5.374, 8.39, 23.825], [1.88, 4.582, 22.284], [8.877, 5.945, 23.764], [5.379, 3.143, 23.81], [8.664, 4.018, 12.671], [8.348, 9.009, 16.167], [5.308, 6.666, 16.249], [0.197, 7.738, 18.205], [7.005, 0.159, 16.32], [8.266, 1.512, 17.363], [6.724, 0.792, 11.869], [5.444, 1.661, 16.787], [0.204, 2.417, 18.197], [6.89, 7.472, 12.504], [8.909, 6.445, 16.178], [5.183, 9.684, 16.337], [1.182, 0.454, 16.252], [4.483, 4.894, 12.964], [0.375, 10.293, 18.053], [5.598, 2.114, 19.489], [8.765, 7.604, 13.76], [6.398, 7.178, 17.868], [3.082, 4.708, 14.791], [9.014, 8.868, 18.292]]}, "structure_after_r2SCAN": {"cell_angstrom": [10.5, 10.5, 29.0], "elements": "O O Si O O O O O O Si Si O Si Si Si O O O Si O O O Si O O O Si Si O O Si O O O Si O Si O O Si O O O O O Si O Si O Si Si O O Si Si Si O O O O O Si O O O O Si Si O O O O Hf O O Hf Hf O O Hf O O O Hf O O O O O O O O O Hf O O O Hf Hf O O Hf O Hf O O Hf O Hf O Hf O O O Hf O Hf Hf O O O O O Hf Hf O Hf Hf Hf Hf O O O O O O Hf O O O O Hf O O La O Sc O Sc O La O O La O O Sc O O O O O La Sc", "tags": "01111011100000101111101111100001011011100010001001100011011011101101010121122121111122211211222211222111122221212111122222112112111111221122222211111111111111111111", "positions_angstrom": [[4.499, 5.243, 8.0], [-0.089, 5.409, 10.275], [3.26, 0.079, 16.599], [6.276, 3.172, 12.202], [2.737, 8.354, 11.698], [5.368, 9.921, 7.83], [0.575, 6.072, 15.272], [9.955, -0.05, 9.986], [8.049, 6.029, 11.05], [0.792, 3.009, 8.65], [7.914, 2.068, 6.376], [8.447, 5.785, 8.509], [2.76, 0.124, 5.636], [0.438, 2.083, 5.866], [9.096, 6.319, 9.864], [2.792, 8.955, 5.222], [1.455, 8.31, 14.004], [9.495, 7.863, 9.672], [1.371, 8.004, 12.447], [7.99, 9.247, 11.374], [0.112, 8.771, 11.84], [0.823, 3.657, 5.481], [4.015, 8.602, 10.774], [6.11, 1.057, 9.818], [6.793, 0.956, 14.616], [8.922, 1.615, 11.756], [1.379, 5.412, 10.988], [3.788, 9.513, 8.023], [1.086, 4.467, 7.932], [6.609, 2.054, 5.371], [2.963, 7.455, 6.053], [4.629, 7.19, 10.102], [4.731, 3.863, 5.746], [4.859, 4.616, 10.531], [4.145, 5.688, 9.559], [4.02, 1.155, 5.217], [2.232, 2.566, 11.08], [3.001, 6.622, 15.364], [5.18, 9.192, 11.712], [8.201, 5.135, 7.052], [9.337, 1.757, 5.623], [6.716, 5.608, 6.483], [2.181, 2.75, 9.474], [8.079, 3.522, 7.08], [2.84, 0.066, 7.255], [6.01, 0.874, 8.245], [3.731, 2.452, 11.676], [5.057, 2.26, 5.903], [9.622, 5.495, 6.282], [10.144, 1.352, 10.752], [4.783, 3.771, 11.957], [3.342, 8.028, 7.53], [1.396, 0.926, 5.175], [5.08, 5.308, 6.471], [1.545, 7.36, 15.331], [7.577, 7.401, 15.196], [7.493, 1.018, 7.566], [0.728, 3.546, 16.269], [2.539, 5.719, 9.912], [1.676, 6.366, 6.07], [1.139, 1.42, 11.461], [7.921, 1.601, 15.626], [10.096, 2.666, 9.711], [4.261, 6.503, 5.672], [3.497, 9.58, 9.604], [1.258, 6.386, 12.258], [0.707, 5.04, 6.419], [9.456, 9.093, 10.748], [0.707, 1.94, 7.448], [1.585, 3.957, 11.704], [5.08, 1.998, 7.516], [9.326, 0.92, 15.247], [7.83, 4.074, 22.203], [4.289, 9.623, 20.108], [7.72, 1.655, 19.703], [2.579, 1.487, 23.309], [6.079, 1.488, 23.311], [0.849, 1.678, 19.944], [4.328, 5.436, 23.684], [0.815, 8.304, 18.528], [0.891, 9.653, 20.066], [4.4, 6.896, 19.959], [7.582, 6.839, 19.516], [9.596, 4.708, 15.762], [-0.925, 8.211, 21.927], [7.831, 2.632, 23.733], [2.578, 8.21, 21.924], [9.458, 4.538, 17.983], [8.105, 3.201, 15.968], [2.582, 5.488, 21.725], [6.056, 6.97, 14.655], [0.796, 6.862, 19.97], [6.073, 8.209, 21.926], [7.823, 9.323, 22.21], [6.076, 5.49, 21.725], [7.824, 0.188, 23.683], [0.74, 4.384, 20.029], [-1.033, 5.817, 19.61], [4.326, 9.326, 22.213], [6.083, 2.96, 21.917], [0.828, 2.63, 23.727], [-0.868, 0.578, 19.608], [1.996, 0.489, 15.71], [4.125, 3.179, 17.926], [2.536, 4.523, 18.119], [-0.921, 5.491, 21.724], [4.331, 4.076, 22.202], [4.327, 0.191, 23.69], [-0.925, 6.733, 23.313], [7.959, 9.619, 20.012], [2.577, 6.734, 23.313], [4.151, 4.103, 16.074], [7.822, 7.878, 23.738], [4.272, 4.324, 19.984], [7.919, 3.073, 18.24], [2.574, 7.301, 18.23], [5.98, 5.564, 19.518], [-0.923, 1.487, 23.307], [0.826, 5.434, 23.68], [2.581, 2.958, 21.915], [0.827, 0.188, 23.68], [-0.926, 0.239, 21.724], [9.728, 4.191, 13.855], [6.131, 0.396, 19.691], [6.073, 6.734, 23.314], [0.996, 8.429, 16.414], [0.825, 3.204, 18.343], [0.826, 9.322, 22.208], [4.309, 8.296, 18.475], [2.582, 5.786, 19.666], [6.076, 3.971, 18.103], [7.848, 4.342, 20.014], [6.038, 9.508, 18.21], [2.7, 9.932, 18.067], [2.584, 0.239, 21.726], [0.826, 7.877, 23.736], [2.634, 0.695, 19.691], [2.435, 2.004, 18.092], [6.074, 0.24, 21.727], [-0.921, 2.96, 21.913], [4.324, 7.881, 23.742], [0.83, 4.074, 22.202], [7.827, 5.436, 23.682], [4.329, 2.634, 23.728], [8.594, 3.912, 12.105], [7.47, 8.684, 16.208], [4.821, 5.993, 15.918], [-0.866, 7.281, 18.183], [6.008, -0.217, 16.231], [7.266, 1.198, 17.112], [6.59, 0.692, 11.954], [4.443, 1.209, 16.719], [-0.809, 1.981, 18.104], [6.64, 7.414, 12.324], [8.168, 6.122, 15.964], [4.205, 9.262, 16.232], [0.17, -0.133, 16.105], [4.161, 4.654, 13.126], [-0.639, 9.851, 17.956], [4.557, 1.627, 19.443], [8.281, 7.761, 13.799], [5.418, 6.699, 17.682], [2.267, 4.291, 14.67], [7.966, 8.418, 18.282]]}, "run_times": ["melt and quench of 2 cells with the learned potential PET-MAD, 64 runs (164 atoms): 2,180 to 5,998 s each on 4 vCPUs (AMD EPYC, Intel Xeon).", "r²SCAN relaxation, 128 runs (164 atoms): 141 to 934 s each on 16 vCPUs (AMD EPYC, Intel Xeon).", "HSE06 single point, 4 runs (164 atoms): 595 to 769 s each on 16 vCPUs (AMD EPYC, Intel Xeon)."]}